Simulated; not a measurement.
{"formula": "Nb5Rh4Ir", "space_group": "P4/mmm", "property": "Mössbauer parameters", "of": {"nucleus": "193Ir"}, "method": {"name": "r²SCAN", "program": "dft", "known_error": "These runs use's own PAW data, which differ from the ground state's."}, "notes": ["Spin–orbit coupling is left out, which can move the gradients at and beside Ir. In our tests it moved some heavy elements' by next to nothing, and Bi's in Bi₂Se₃ by over half."], "structure": {"cell": {"a": 2.853, "c": 19.25}, "sites": [["Nb", "1a", 0, 0, 0], ["Nb", "2g", 0, 0, 0.1996], ["Nb", "2g", 0, 0, 0.3998], ["Rh", "2h", 0.5, 0.5, 0.1], ["Rh", "2h", 0.5, 0.5, 0.299], ["Ir", "1d", 0.5, 0.5, 0.5]], "relaxed_in": "r²SCAN", "starting_structure": "a calculated one from the Alexandria database"}, "values": {"sites": {"Ir": {"isomer_shift_mm_per_s": 1.14, "quadrupole_splitting_mm_per_s": 0.79, "Vzz_1e21_V_per_m2": 5.15, "asymmetry": 0, "Vzz_axis": "along c"}}}, "ground_state": {"method": "r²SCAN", "program": "dft", "energy_above_hull_meV_per_atom": 37, "magnetic_order": "none"}, "notes_on_the_results": {"notes": ["The parameters are for atoms at rest. Velocities are for the γ ray of 73 keV. The splitting has the sign of eQVzz, for the ground level's tabulated quadrupole moment Q of +751 mb (Stone, IAEA, INDC(NDS)-0833, 2021).", "By Löwdin's projections in the DFT code, Ir's d orbitals hold 7.89 electrons, and dxy + dx²−y² − (dxz + dyz)/2 − dz² is +0.03, with z along the axis of Vzz. These counts move charge from anions to cations, so they compare only between sites with like neighbours, and to about 0.03 electron. A positive imbalance makes Vzz more positive, but uneven p orbitals, which aren't counted, often outweigh it.", "The isomer shift is against Ir metal, from the density at the nucleus by a straight line that is fitted to the measured shifts of 7 sites. So few sites make the known error itself unsure, and five of them are complex ions, which we calculated in salts of our own choice."]}, "run_times": {"this_property": ["r²SCAN single point with electric field gradients (10 atoms, 2,400 k-points): 93 s on 4 vCPUs (Intel Xeon).", "r²SCAN single point with electric field gradients on a coarser k-mesh as a check (10 atoms, 1,296 k-points): 33 s on 4 vCPUs (Intel Xeon).", "r²SCAN single point (10 atoms, 576 k-points): 32 s on 4 vCPUs (Intel Xeon).", "Together these used 11 vCPU-minutes."]}}